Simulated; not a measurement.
{"formula": "Na2TlPuI6", "space_group": "R3", "property": "relaxed structure and formation energy", "method": {"name": "r²SCAN+rVV10", "program": "dft", "known_error": "On compounds of Pa to Cm in our tests, with or without rVV10, it missed over 50 measured formation enthalpies by 0.07 to 0.08 eV per atom and 147 volumes by 2.2% on average."}, "notes": ["A learned potential took the relaxation's first steps, and DFT finished it. No distortion of lower symmetry was looked for, except any that an order of spins or orbitals brings, so the crystal may be unstable against one.", "The values with spin–orbit coupling rest on a further run, with no atom moved and the spins started along c. All the others leave it out. With Pa to Cm we haven't tested the coupling's effect on the formation energy against measurement, and it can differ much between functionals and between programs.", "The hull is built from a list of measured and predicted phases of these elements, in the same method. Most of those were relaxed by a learned potential and then loosely by DFT, which in a few left the potential's cell as it was.", "In our tests the cohesive energies of Th to Cm missed by up to 1 eV per atom.", "Without spin–orbit coupling, which lowers free atoms of Tl, Pb, Bi and Po, the cohesive energy is too high.", "The density takes Pu's mass number as 244.", "A label such as Na1 counts that element's sites, in the structure's order.", "The formation energy is relative to bcc Na, hcp Tl, distorted δ-Pu (not its usual form, antiferromagnetic in r²SCAN+rVV10, unlike the real metal) and solid I₂.", "Our list of phases has no other structure of this formula, so none was compared.", "A partly filled 5f shell has several states in r²SCAN, and a calculation can end in one that is up to 0.1 eV per atom above the lowest, with another gap and another ranking of the magnetic orders.", "The moments on plutonium are the spins alone, without the orbital moment, which opposes the spin and is usually as large or larger. The real moments on plutonium, and their order, may be quite different, or they may vanish. With five 5f electrons plutonium's real moment is about 1 μB at most, and with six it is zero, so a larger spin here doesn't mean a larger real moment.", "Plutonium has no stable isotope, so this crystal is radioactive.", "With spin–orbit coupling a gap in r²SCAN+rVV10 is usually too narrow, so it needn't be nearer the real one than the gap without.", "r²SCAN+rVV10 can choose the wrong magnetic order, or give one to a crystal that really has none."], "caution": "Some of these results are doubtful; see the notes after them.", "values": {"formation_energy_eV_per_atom": -1.271, "energy_above_hull_meV_per_atom": 28, "cohesive_energy_eV_per_atom": 2.97, "band_gap_eV": 1.04, "gap_is_direct": true, "least_direct_gap_eV": 1.04, "density_g_per_cm3": 5.1, "volume_Å3_per_atom": 40.89, "magnetic_order": "ferromagnetic", "kind_of_order_is_decided_in_this_method": false, "net_moment_μB_per_formula_unit": 5.0, "formation_energy_with_spin_orbit_eV_per_atom": -1.231, "band_gap_with_spin_orbit_eV": 0.88, "dimensions_of_bonding": 3, "is_polar": true, "nearest_neighbours_Å": {"Pu–I": 3.1, "Na–I": 3.15, "Tl–I": 3.38}, "neighbours": {"Na1": "6 I (3 at 3.15 and 3 at 3.21 Å) [NaI₆ octahedron, angles 84 to 95°]", "Na2": "6 I (3 at 3.16 and 3 at 3.25 Å) [NaI₆ octahedron, angles 81 to 96°]", "Tl": "6 I (3 at 3.38 and 3 at 3.53 Å) [TlI₆ octahedron, angles 82 to 103°]", "Pu": "6 I (3 at 3.10 and 3 at 3.11 Å) [PuI₆ octahedron, angles 85 to 95°]", "I1": "1 Pu at 3.10 Å, 2 Na at 3.16 and 3.21 Å and 1 Tl at 3.53 Å", "I2": "1 Pu at 3.11 Å, 2 Na at 3.15 and 3.25 Å and 1 Tl at 3.38 Å"}, "lowest_mixture_of_other_formulas": [{"formula": "NaI", "space_group": "Fm-3m", "share_of_atoms": 0.4, "formation_energy_eV_per_atom": -1.472, "structure_is_from": "the Materials Project"}, {"formula": "PuI3", "space_group": "Cmcm", "share_of_atoms": 0.4, "formation_energy_eV_per_atom": -1.414, "structure_is_from": "the Materials Project"}, {"formula": "TlI", "space_group": "Cmcm", "share_of_atoms": 0.2, "formation_energy_eV_per_atom": -0.724, "structure_is_from": "the Materials Project"}], "energy_above_that_mixture_meV_per_atom": 28}, "structure": {"cell": {"a": 7.993, "c": 22.172}, "sites": [["Na", "3a", 0, 0, 0], ["Na", "3a", 0, 0, 0.487], ["Tl", "3a", 0, 0, 0.1853], ["Pu", "3a", 0, 0, 0.6724], ["I", "9b", 0.0036, 0.3408, 0.4141], ["I", "9b", 0.011, 0.625, 0.2513]], "relaxed_in": "r²SCAN+rVV10", "before_relaxation": {"source": "a calculated one from the Alexandria database", "space_group": "R3", "cell": {"a": 8.139, "c": 22.768}, "sites": [["Na", "3a", 0, 0, 0], ["Na", "3a", 0, 0, 0.4878], ["Tl", "3a", 0, 0, 0.1863], ["Pu", "3a", 0, 0, 0.6747], ["I", "9b", 0.0077, 0.3493, 0.4158], ["I", "9b", 0.0204, 0.6327, 0.2549]]}}, "notes_on_the_results": {"notes": ["Through its 6 I, Na1 shares a face with 1 Tl, edges with 3 Pu, and corners with 6 Na (Na–I–Na 129 to 145°) and 3 Tl. Through its 6 I, Na2 shares a face with 1 Pu, edges with 3 Tl, and corners with 6 Na (Na–I–Na 129 to 145°) and 3 Pu. Through its 6 I, Tl shares a face with 1 Na, edges with 3 Na, and corners with 3 Na and 6 Pu. Through its 6 I, Pu shares a face with 1 Na, edges with 3 Na, and corners with 3 Na and 6 Tl.", "The magnetic order is undecided, since the lowest states are too close to rank with confidence.", "A distortion to a lower symmetry shifts atoms by up to 0.03 Å, which is averaged out in the structure that is given.", "The band gap is direct, at the zone-boundary point k = (0, 0.5, 1). Both edges of the gap belong to the majority spin. The valence bands are as high at Γ, to within 0.01 eV. r²SCAN puts the filled 5f levels of plutonium too high and the empty ones too low, so the real gap may be much wider than r²SCAN's, as it was by 1.5 to 2 eV in our tests of three dioxides. Here k is in the reciprocal axes of the conventional cell.", "Spin–orbit coupling changes the gap by at most a third, and on average narrows the direct gaps by under a third of the least one, so the bands are taken not to be inverted by it."]}, "run_times": {"relaxation_and_ground_state": ["The learned potential PET-OMat, first guess at the structure, which DFT may not use (10 atoms): 8 s on 4 vCPUs (AMD EPYC).", "r²SCAN+rVV10 single point (10 atoms, 25 k-points, spin-polarised): 2.5 min on 4 vCPUs (Intel Xeon).", "r²SCAN+rVV10 single point, 7 runs (spin-polarised): from 20 s (20 atoms, 32 k-points, light settings) to 8.8 min (10 atoms, 120 k-points) on 16 vCPUs, summing to 20 min.", "r²SCAN+rVV10 relaxation, 5 runs (spin-polarised): from 1.7 min (10 atoms, 100 k-points, 2 steps) to 27 min (20 atoms, 60 k-points, 2 steps) on 16 vCPUs (Intel Xeon), summing to 72 min.", "r²SCAN+rVV10 single point with band energies, 4 runs (10 atoms, spin-polarised): from 2.1 min (3×3×3 k-mesh, bands at 19 k-points) to 12 min (120 k-points, bands at 133 k-points) on 16 vCPUs, summing to 33 min.", "r²SCAN+rVV10+SOC single point with band energies, 2 runs (10 atoms, 3×3×3 k-mesh): 32 min (bands at 19 k-points) and 55 min (with a search for the band edges over many further k-points) on 16 vCPUs (Intel Xeon).", "Together these used 56 vCPU-hours."]}}